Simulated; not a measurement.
{"formula": "Na2PbTeO6", "space_group": "Pnn2", "property": "electric field gradients and quadrupole couplings", "method": {"name": "r²SCAN", "program": "dft", "known_error": "In our tests on 74 crystals, 83 quadrupole couplings of various elements lay typically 10% from the measured ones, and within 25% four times in five, though small ones can be far off."}, "notes": ["The gradients are for atoms at rest. Vzz is the tensor's principal value of largest size. A coupling is the size of eQVzz/h, for the isotope's tabulated quadrupole moment Q (Stone, IAEA, INDC(NDS)-0833, 2021). A site's number counts its element's sites in the structure's order.", "Spin–orbit coupling is left out, which can move the gradients at and beside Pb and Te. In our tests it moved some heavy elements' by next to nothing, and Bi's in Bi₂Se₃ by over half.", "We haven't compared a gradient at Pb with measurement, so the known error doesn't cover it.", "The remaining notes are on the crystal's structure and ground state.", "The gap in r²SCAN is typically 20 to 30% too narrow, by our tests."], "caution": "Some of these results are doubtful; see the notes after them.", "values": {"sites": {"Na1": {"Vzz_1e21_V_per_m2": -1.18, "asymmetry": 0.26, "Vzz_axis": "at 27° to its shortest bond (to O)", "isotope": "23Na", "quadrupole_coupling_size_MHz": 2.96, "highest_NQR_line_MHz": 1.5}, "Na2": {"Vzz_1e21_V_per_m2": -1.8, "asymmetry": 0.12, "Vzz_axis": "at 21° to its shortest bond (to O)", "isotope": "23Na", "quadrupole_coupling_size_MHz": 4.53, "highest_NQR_line_MHz": 2.27}, "Pb": {"Vzz_1e21_V_per_m2": -17.7, "asymmetry": 0.23}, "Te": {"Vzz_1e21_V_per_m2": -6.58, "asymmetry": 0.01}, "O1": {"Vzz_1e21_V_per_m2": 13.7, "asymmetry": 0.54, "isotope": "17O", "quadrupole_coupling_size_MHz": 8.46, "highest_NQR_line_MHz": 2.41}, "O2": {"Vzz_1e21_V_per_m2": 11.0, "asymmetry": 0.85, "isotope": "17O", "quadrupole_coupling_size_MHz": 6.84, "highest_NQR_line_MHz": 1.85}, "O3": {"Vzz_1e21_V_per_m2": 11.2, "asymmetry": 0.56, "isotope": "17O", "quadrupole_coupling_size_MHz": 6.95, "highest_NQR_line_MHz": 1.98}}}, "structure": {"cell": {"a": 5.479, "b": 5.527, "c": 8.688}, "sites": [["Na", "2a", 0, 0, 0], ["Na", "2b", 0, 0.5, 0.1341], ["Pb", "2a", 0, 0, 0.4166], ["Te", "2b", 0, 0.5, 0.7197], ["O", "4c", 0.1435, 0.2796, 0.5706], ["O", "4c", 0.1591, 0.3163, 0.8854], ["O", "4c", 0.2058, 0.1872, 0.2263]], "relaxed_in": "r²SCAN", "starting_structure": "a guess, made by putting other elements into another crystal's structure, and relaxing or resizing it with learned potentials"}, "ground_state": {"method": "r²SCAN", "program": "dft", "energy_above_hull_meV_per_atom": 0, "magnetic_order": "none"}, "notes_on_the_results": {"notes": ["Where the asymmetry is near 1, Vzz's sign and axis say little."]}, "run_times": {"this_property": ["r²SCAN single point with electric field gradients (20 atoms, 150 k-points): 22 s on 4 vCPUs (AMD EPYC)."]}}